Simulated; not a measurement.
{"series": "Loss of X from V(NtBu)X3 as a radical, in the gas", "what_changes": "the ligand X", "about": "These values are gathered from the members' own records, and the series may have further members that aren't given here. A pair of members is compared in the methods that have both. The methods disagree on it if two put it in opposite orders, each by more than any stated margin, and it's otherwise too close to tell if one is within that margin. Signs are counted likewise. A percentage is null where the mean size is within the margin. Agreement between methods doesn't show that they're right.", "quantities": [{"quantity": "the reaction's enthalpy at 298 K, in kJ/mol", "methods_and_checks": ["Single points, in Gaussian bases, on PBE0-D3(BJ) structures, with shared vibrational and spin–orbit terms. CCSD(T) is in a triple-zeta basis, with MP2's correction to quadruple zeta. A member may never have been made. The check that follows covers only the members that are marked as within it. On 30 measured transition metals' bond enthalpies (nearly all to F, Cl or methyl, and none of them to Zr or Hf), ωB97M-V is off by a mean of 18 kJ/mol (4.8%), and passes the marks that were set beforehand."], "members": [{"member": "V(NtBu)H3 (X = H)", "ωB97M-V": 219.7, "PBE0-D3(BJ)": 212.5, "r²SCAN-D4": 238.7, "ωB97M(2)": 253.2, "CCSD(T)": 239.4}, {"member": "V(NtBu)Me3 (X = Me)", "note": "It's within the check.", "ωB97M-V": 232.3, "PBE0-D3(BJ)": 233.0, "r²SCAN-D4": 244.6, "ωB97M(2)": 270.7, "CCSD(T)": 251.4}, {"member": "V(NtBu)Et3 (X = Et)", "note": "It's within the check.", "ωB97M-V": 204.7, "PBE0-D3(BJ)": 204.2, "r²SCAN-D4": 212.6, "ωB97M(2)": 239.6, "CCSD(T)": 224.0}, {"member": "V(NtBu)F3 (X = F)", "note": "It's within the check.", "ωB97M-V": 474.6, "PBE0-D3(BJ)": 478.3, "r²SCAN-D4": 526.5, "ωB97M(2)": 516.2, "CCSD(T)": 495.3}, {"member": "V(NtBu)Cl3 (X = Cl)", "note": "It's within the check.", "ωB97M-V": 318.2, "PBE0-D3(BJ)": 333.8, "r²SCAN-D4": 371.6, "ωB97M(2)": 379.8, "CCSD(T)": 342.7}, {"member": "V(NtBu)Br3 (X = Br)", "note": "It's within the check. ωB97M-V's reaction energy is 42 kJ/mol below CCSD(T)'s 304 (both electronic), so the main value is unsure.", "ωB97M-V": 243.7, "PBE0-D3(BJ)": 271.3, "r²SCAN-D4": 308.6, "ωB97M(2)": 329.2, "CCSD(T)": 285.6}, {"member": "V(NtBu)I3 (X = I)", "note": "It's within the check. ωB97M-V's reaction energy is 52 kJ/mol below CCSD(T)'s 254 (both electronic), so the main value is unsure. The DFT code warned of V(NtBu)I3 in CCSD(T) (failed full ci check), so that method's value is less sure. Its own record has more doubts.", "ωB97M-V": 169.9, "PBE0-D3(BJ)": 204.0, "r²SCAN-D4": 234.8, "ωB97M(2)": 275.2, "CCSD(T)": 221.8}, {"member": "V(NtBu)(NH2)3 (X = NH2, amido)", "note": "ωB97M-V's reaction energy is 28 kJ/mol below CCSD(T)'s 337 (both electronic), so the main value is unsure.", "ωB97M-V": 294.8, "PBE0-D3(BJ)": 298.8, "r²SCAN-D4": 319.8, "ωB97M(2)": 339.3, "CCSD(T)": 322.4}, {"member": "V(NtBu)(NMe2)3 (X = NMe2, dimethylamido)", "note": "ωB97M-V's reaction energy is 42 kJ/mol below CCSD(T)'s 321 (both electronic), so the main value is unsure. Its own record has more doubts.", "ωB97M-V": 266.9, "PBE0-D3(BJ)": 268.6, "r²SCAN-D4": 286.8, "ωB97M(2)": 322.4, "CCSD(T)": 308.8}, {"member": "V(NtBu)(NEtMe)3 (X = NEtMe, ethylmethylamido)", "note": "The reaction energy by ωB97M(2) lies 38 kJ/mol outside the range of ωB97M-V, PBE0-D3(BJ) and r²SCAN-D4. Either side may be wrong, as where one determinant describes a species badly.", "ωB97M-V": 269.5, "PBE0-D3(BJ)": 271.4, "r²SCAN-D4": 287.3, "ωB97M(2)": 325.4}, {"member": "V(NtBu)(NEt2)3 (X = NEt2, diethylamido)", "note": "The reaction energy by ωB97M(2) lies 40 kJ/mol outside the range of ωB97M-V, PBE0-D3(BJ) and r²SCAN-D4. Either side may be wrong, as where one determinant describes a species badly.", "ωB97M-V": 264.9, "PBE0-D3(BJ)": 265.6, "r²SCAN-D4": 280.6, "ωB97M(2)": 321.1}, {"member": "V(NtBu)(OH)3 (X = OH, hydroxo)", "note": "ωB97M-V's reaction energy is 29 kJ/mol below CCSD(T)'s 417 (both electronic), so the main value is unsure.", "ωB97M-V": 375.4, "PBE0-D3(BJ)": 380.9, "r²SCAN-D4": 416.6, "ωB97M(2)": 420.6, "CCSD(T)": 404.7}, {"member": "V(NtBu)(OMe)3 (X = OMe, methoxo)", "note": "ωB97M-V's reaction energy is 41 kJ/mol below CCSD(T)'s 381 (both electronic), so the main value is unsure.", "ωB97M-V": 325.0, "PBE0-D3(BJ)": 328.7, "r²SCAN-D4": 359.0, "ωB97M(2)": 377.4, "CCSD(T)": 365.7}, {"member": "V(NtBu)(OEt)3 (X = OEt, ethoxo)", "note": "ωB97M-V's reaction energy is 43 kJ/mol below CCSD(T)'s 391 (both electronic), so the main value is unsure.", "ωB97M-V": 332.4, "PBE0-D3(BJ)": 334.4, "r²SCAN-D4": 364.7, "ωB97M(2)": 385.6, "CCSD(T)": 375.6}, {"member": "V(NtBu)(OiPr)3 (X = OiPr, isopropoxo)", "ωB97M-V": 338.8, "PBE0-D3(BJ)": 340.7, "r²SCAN-D4": 370.5, "ωB97M(2)": 392.1}, {"member": "V(NtBu)(OtBu)3 (X = OtBu, tert-butoxo)", "ωB97M-V": 337.9, "PBE0-D3(BJ)": 339.5, "r²SCAN-D4": 367.3, "ωB97M(2)": 389.5}], "agreement": {"margin": 4.0, "all methods": {"on_each_member's_sign": {"agree": 16, "disagree": 0}, "on_each_pair's_order": {"agree": 106, "disagree": 9, "too_close_to_tell": 5}}, "PBE0-D3(BJ) against ωB97M-V": {"on_each_member's_sign": {"agree": 16, "disagree": 0}, "on_each_pair's_order": {"agree": 111, "disagree": 2, "too_close_to_tell": 7}, "mean_difference": 6.06, "mean_absolute_difference_as_percent_of_the_mean_size": 2.4, "mean_absolute_difference_in_changes_between_members_as_percent_of_their_mean_size": 12.1}, "r²SCAN-D4 against ωB97M-V": {"on_each_member's_sign": {"agree": 16, "disagree": 0}, "on_each_pair's_order": {"agree": 107, "disagree": 7, "too_close_to_tell": 6}, "mean_difference": 32.6, "mean_absolute_difference_as_percent_of_the_mean_size": 11.2, "mean_absolute_difference_in_changes_between_members_as_percent_of_their_mean_size": 24.7}, "ωB97M(2) against ωB97M-V": {"on_each_member's_sign": {"agree": 16, "disagree": 0}, "on_each_pair's_order": {"agree": 109, "disagree": 5, "too_close_to_tell": 6}, "mean_difference": 54.3, "mean_absolute_difference_as_percent_of_the_mean_size": 18.6, "mean_absolute_difference_in_changes_between_members_as_percent_of_their_mean_size": 22.3}, "CCSD(T) against ωB97M-V": {"on_each_member's_sign": {"agree": 12, "disagree": 0}, "on_each_pair's_order": {"agree": 65, "disagree": 0, "too_close_to_tell": 1}, "mean_difference": 31.7, "mean_absolute_difference_as_percent_of_the_mean_size": 11.0, "mean_absolute_difference_in_changes_between_members_as_percent_of_their_mean_size": 13.9}}}, {"quantity": "the length of the bond that breaks, in Å", "methods_and_checks": ["Relaxed in PBE0-D3(BJ), in the DFT code. On 33 measured gas-phase bond lengths, PBE0-D3(BJ) is off by a mean of 0.009 Å (0.5%), and passes the marks that were set beforehand."], "members": [{"member": "V(NtBu)H3 (X = H)", "PBE0-D3(BJ)": 1.64}, {"member": "V(NtBu)Me3 (X = Me)", "PBE0-D3(BJ)": 2.014}, {"member": "V(NtBu)Et3 (X = Et)", "PBE0-D3(BJ)": 2.019}, {"member": "V(NtBu)F3 (X = F)", "PBE0-D3(BJ)": 1.736}, {"member": "V(NtBu)Cl3 (X = Cl)", "PBE0-D3(BJ)": 2.152}, {"member": "V(NtBu)Br3 (X = Br)", "PBE0-D3(BJ)": 2.299}, {"member": "V(NtBu)I3 (X = I)", "PBE0-D3(BJ)": 2.51}, {"member": "V(NtBu)(NH2)3 (X = NH2, amido)", "PBE0-D3(BJ)": 1.852}, {"member": "V(NtBu)(NMe2)3 (X = NMe2, dimethylamido)", "PBE0-D3(BJ)": 1.873}, {"member": "V(NtBu)(NEtMe)3 (X = NEtMe, ethylmethylamido)", "PBE0-D3(BJ)": 1.874}, {"member": "V(NtBu)(NEt2)3 (X = NEt2, diethylamido)", "PBE0-D3(BJ)": 1.875}, {"member": "V(NtBu)(OH)3 (X = OH, hydroxo)", "PBE0-D3(BJ)": 1.779}, {"member": "V(NtBu)(OMe)3 (X = OMe, methoxo)", "PBE0-D3(BJ)": 1.769}, {"member": "V(NtBu)(OEt)3 (X = OEt, ethoxo)", "PBE0-D3(BJ)": 1.767}, {"member": "V(NtBu)(OiPr)3 (X = OiPr, isopropoxo)", "PBE0-D3(BJ)": 1.766}, {"member": "V(NtBu)(OtBu)3 (X = OtBu, tert-butoxo)", "PBE0-D3(BJ)": 1.762}]}]}